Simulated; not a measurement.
{"formula": "GdTa7O19", "space_group": "P-6c2", "property": "effective masses", "method": {"name": "r²SCAN without spin–orbit coupling or phonons, as the bare bands' conductivity masses, averaged over each edge's carriers at 300 K", "program": "The DFT code and BoltzTraP2 26.3.1", "known_error": "We have no test on magnets or on bands as narrow as its holes', whose masses depend strongly on the functional, and whose real carriers often hop as small polarons."}, "notes": ["A carrier's mass is the harmonic mean over directions.", "The distance to the next band is the least at one k-point, among the states within 0.1 eV of the edge.", "A density-of-states mass is that of one band with both spins which would hold as many carriers.", "Spin–orbit coupling on its heavy atoms can change the masses markedly.", "The moments are held in their order, which a real crystal may have lost at 300 K. Another order, even of nearly the same energy, can halve or double a heavy mass.", "The remaining notes are on the crystal's structure and ground state.", "In a wide-gap oxide of Ti, V, Nb, Ta, Mo or W, the gap in r²SCAN is typically 0 to 15% below the measured edge of absorption, by our tests.", "With spin–orbit coupling a gap in r²SCAN is usually too narrow, so it needn't be nearer the real one than the gap without.", "r²SCAN can choose the wrong magnetic order, or give one to a crystal that really has none."], "caution": "The crystal's structure or ground state is in some doubt; see the notes after the results.", "structure": {"cell": {"a": 6.219, "c": 19.933}, "sites": [["Gd", "2a", 0, 0, 0], ["Ta", "2c", "1/3", "2/3", 0], ["Ta", "12l", 0.0268, 0.3338, 0.1559], ["O", "4g", 0, 0, 0.1315], ["O", "4h", "1/3", "2/3", 0.1669], ["O", "6k", 0.044, 0.2899, 0.25], ["O", "12l", 0.0969, 0.3809, 0.0563], ["O", "12l", 0.4205, 0.0871, 0.6534]], "relaxed_in": "r²SCAN", "starting_structure": "a calculated one from the Materials Project"}, "values": {"electron_mass_mₑ": 2.8, "electron_masses_by_direction_mₑ": {"in the ab plane": 5.7, "along c": 1.4}, "electron_density_of_states_mass_mₑ": 5.2, "effective_density_of_conduction_states_at_300_K_per_cm3": 3e+20, "conduction_bottom_at": "K", "distance_to_the_next_conduction_band_of_its_spin_eV": 0.0, "distance_to_the_conduction_bottom_of_the_other_spin_eV": 0.03, "hole_mass_mₑ": 9.7, "hole_masses_by_direction_mₑ": {"in the ab plane": 11, "along c": 8.4}, "hole_density_of_states_mass_mₑ": 10, "effective_density_of_valence_states_at_300_K_per_cm3": 8.4e+20, "valence_top_at": "K", "distance_to_the_next_valence_band_of_its_spin_eV": 0.0, "distance_to_the_valence_top_of_the_other_spin_eV": 0.0}, "ground_state": {"method": "r²SCAN", "program": "dft", "energy_above_hull_meV_per_atom": 0, "magnetic_order": "ferromagnetic", "kind_of_order_is_decided_in_this_method": false}, "notes_on_the_results": {"notes": ["The remaining notes are on the crystal's structure and ground state.", "The magnetic order is undecided, since the lowest states are too close to rank with confidence.", "The ground state's band edges weren't searched for again with spin–orbit coupling, so its gap with that may be too wide."]}, "run_times": {"this_property": ["r²SCAN single point with band energies, 9 runs (54 atoms, 72 k-points, spin-polarised): from 59 s (bands at 1 k-point) to 6.1 min (bands at 160 k-points) on 16 vCPUs (AMD EPYC), summing to 31 min.", "BoltzTraP2, band interpolation and Boltzmann transport (54 atoms, 44 bands, 165 irreducible k-points): 56 s on 4 vCPUs (AMD EPYC).", "Together these used 8.4 vCPU-hours."]}}